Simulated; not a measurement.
{"formula": "CsKMnCl4", "space_group": "P2_1/m", "property": "electric field gradients and quadrupole couplings", "method": {"name": "r²SCAN+U+rVV10 (U = 1.7 eV on Mn)", "program": "dft", "known_error": "In our tests on 74 crystals, none a known magnet or with a U, 83 quadrupole couplings lay typically 10% from the measured ones, but small ones can be far off, and in four salts with nearly degenerate d orbitals Fe's Mössbauer splittings were mostly 1.6 to 3 times too large."}, "notes": ["The gradients are for atoms at rest. Vzz is the tensor's principal value of largest size. A coupling is the size of eQVzz/h, for the isotope's tabulated quadrupole moment Q (Stone, IAEA, INDC(NDS)-0833, 2021). A site's number counts its element's sites in the structure's order.", "The gradients are those of the magnetic state, whose order, uneven filling of the orbitals or slight distortion can give a site a gradient or an asymmetry that the structure's symmetry forbids. Where it makes a site's atoms differ, the largest is given. An NQR line leaves out the hyperfine field of that order, which would split it.", "The remaining notes are on the crystal's structure and ground state.", "In our tests on five chlorides and bromides, the gap in r²SCAN with a U was up to 1.5 eV too narrow.", "r²SCAN+U+rVV10 can choose the wrong magnetic order, or give one to a crystal that really has none."], "caution": "Some of these results are doubtful; see the notes after them.", "structure": {"cell": {"a": 6.453, "b": 7.185, "c": 10.01, "beta": 113.35}, "sites": [["Cs", "2e", 0.1567, 0.25, 0.4061], ["K", "2e", 0.3124, 0.25, 0.9737], ["Mn", "2e", 0.6769, 0.25, 0.7873], ["Cl", "2e", 0.9046, 0.25, 0.6562], ["Cl", "2e", 0.877, 0.25, 0.0427], ["Cl", "4f", 0.5594, 0.4884, 0.2624]], "relaxed_in": "r²SCAN+U+rVV10 (U = 1.7 eV on Mn)", "starting_structure": "a calculated one from the Alexandria database"}, "values": {"sites": {"Cs": {"Vzz_1e21_V_per_m2": -3.47, "asymmetry": 0.98, "isotope": "133Cs", "quadrupole_coupling_size_MHz": 0.288, "highest_NQR_line_MHz": 0.055}, "K": {"Vzz_1e21_V_per_m2": -1.38, "asymmetry": 0.72, "isotope": "39K", "quadrupole_coupling_size_MHz": 2.02, "highest_NQR_line_MHz": 1.09}, "Mn": {"Vzz_1e21_V_per_m2": -1.39, "asymmetry": 0.83, "isotope": "55Mn", "quadrupole_coupling_size_MHz": 11.1, "highest_NQR_line_MHz": 3.01}, "Cl1": {"Vzz_1e21_V_per_m2": 6.46, "asymmetry": 0.05, "Vzz_axis": "towards a neighbouring Mn", "isotope": "35Cl", "quadrupole_coupling_size_MHz": 12.8, "highest_NQR_line_MHz": 6.38}, "Cl2": {"Vzz_1e21_V_per_m2": 5.53, "asymmetry": 0.13, "Vzz_axis": "towards a neighbouring Mn", "isotope": "35Cl", "quadrupole_coupling_size_MHz": 10.9, "highest_NQR_line_MHz": 5.47}, "Cl3": {"Vzz_1e21_V_per_m2": 5.56, "asymmetry": 0.33, "Vzz_axis": "towards a neighbouring Mn", "isotope": "35Cl", "quadrupole_coupling_size_MHz": 11.0, "highest_NQR_line_MHz": 5.58}}}, "ground_state": {"method": "r²SCAN+U+rVV10", "program": "dft", "energy_above_hull_meV_per_atom": 53, "magnetic_order": "antiferromagnetic"}, "notes_on_the_results": {"notes": ["By Löwdin's projections, Cl1's p orbital along the axis of Vzz holds 1.80 electrons, and the two across it 1.90 each on average; Cl2's p orbital along the axis of Vzz holds 1.81 electrons, and the two across it 1.93 each on average; Cl3's p orbital along the axis of Vzz holds 1.82 electrons, and the two across it 1.90 each on average. These counts move charge from anions to cations, so they compare only between sites with like neighbours, and to about 0.03 electron. In our tests an imbalance of under 0.2 electron followed the gradient poorly.", "Where the asymmetry is near 1, Vzz's sign and axis say little.", "The remaining notes are on the crystal's structure and ground state.", "The crystal's relaxation moved far from the starting structure."]}, "run_times": {"this_property": ["r²SCAN+U+rVV10 single point with electric field gradients (14 atoms, 90 k-points, spin-polarised): 69 s on 16 vCPUs (Intel Xeon).", "r²SCAN+U+rVV10 single point (14 atoms, 90 k-points, spin-polarised): 77 s on 16 vCPUs (Intel Xeon).", "Together these used 39 vCPU-minutes."]}}